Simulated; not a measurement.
{"formula": "Cd4Te3Se", "space_group": "R3m", "property": "self-trapping of a carrier as a small polaron", "of": {"carrier": "electron"}, "method": {"name": "r²SCAN+rVV10 supercell at one k-point, searched from several distortions in PBEsol, with the carrier's self-interaction avoided by taking its energy from an orbital of the distorted, neutral cell and its forces from a run with a twentieth of it", "program": "VASP 6.6.1, with our DFT code for the permittivities", "known_error": "In 34 cases in oxides and halides, of which only three were free holes, it agreed with measurement on whether a carrier traps itself."}, "notes": ["A starting distortion around a single atom was calculated for Cd, and for no other element. A lower state may have been missed, since the starting structures covered three of the four sites of Cd.", "Only a few of the crystal's bonds and sites were distorted, so a trap elsewhere isn't ruled out.", "The values leave out spin–orbit coupling.", "The remaining notes are on the crystal's structure and ground state.", "Without spin–orbit coupling, a narrow gap in r²SCAN+rVV10 of a compound of Sb, Te, Hg or Tl can be too wide as well as too narrow.", "With spin–orbit coupling a gap in r²SCAN+rVV10 is usually too narrow, so it needn't be nearer the real one than the gap without."], "values": {"trapping_energy_eV": 0.0}, "structure": {"cell": {"a": 4.536, "c": 44.43}, "sites": [["Cd", "3a", 0, 0, 0], ["Cd", "3a", 0, 0, 0.2473], ["Cd", "3a", 0, 0, 0.4948], ["Cd", "3a", 0, 0, 0.7424], ["Te", "3a", 0, 0, 0.184], ["Te", "3a", 0, 0, 0.4315], ["Te", "3a", 0, 0, 0.9364], ["Se", "3a", 0, 0, 0.6829]], "relaxed_in": "r²SCAN+rVV10", "starting_structure": "a calculated one from the Alexandria database"}, "ground_state": {"method": "r²SCAN+rVV10", "program": "our DFT code", "energy_above_hull_meV_per_atom": 14, "magnetic_order": "none"}, "notes_on_the_results": {"notes": ["The supercell has 56 atoms, and its images lie 12.0 Å apart. In that cell, at one mean-value k-point, away from Γ, VASP relaxed four starting distortions with PBEsol, in which none bound the electron, and then the likeliest of them with r²SCAN+rVV10. In r²SCAN+rVV10, at that k-point, the undistorted cell's lowest empty orbital is 49% on Cd, 30% on Se and 22% on Te, counting only what lies within spheres about the atoms, which would miss much of it if it is s-like.", "No self-trapped electron was found. From the likeliest starting structure it spread too far to count as localised in both functionals, even when the forces that it exerts on the atoms were artificially increased. So the trapping energy is given as 0. A large polaron, wider than the cell, isn't ruled out.", "The remaining notes are on the crystal's structure and ground state.", "Another structure of this formula, one from the Materials Project in space group Pmm2, lies 6 meV per atom below the crystal."]}, "run_times": {"this_property": ["Our DFT code, r²SCAN single point, 2 runs (8 atoms): 11 s (49 k-points) and 16 s (128 k-points) on 4 vCPUs (AMD EPYC).", "Our DFT code, r²SCAN single point with band energies, 2 runs (8 atoms, 100 k-points): 12 s (bands at 3 k-points) and 24 s (bands at 59 k-points) on 4 vCPUs (AMD EPYC).", "Our DFT code, r²SCAN DFPT Γ-point phonons, permittivity and Born charges with their ground state (8 atoms, 100 k-points, 675-point k-mesh for the density and further k-points of its own for the field's response): 1.9 min on 16 vCPUs (AMD EPYC).", "pydefect, finite-size charge corrections: 2 s on 4 vCPUs (Intel Xeon)."]}}